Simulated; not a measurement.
{"formula": "LaBiCu2O2S2", "space_group": "P4mm", "property": "point defect", "of": {"defect": "F on O's site"}, "method": {"name": "HSE06 supercell at one k-point, with the atoms held where r²SCAN left them after a search in PBEsol, and corrected for its size", "program": "VASP 6.6.1, with our DFT code for the band gap and the permittivities, and pydefect 0.10.1 for the correction"}, "notes": ["Charges from +1 to −1 were calculated, in a supercell of 64 atoms whose images lie 11.1 Å apart. There, at one mean-value k-point, away from Γ, VASP relaxed ten defect structures with PBEsol, and then, with r²SCAN, the best at each charge that the defect held. A relaxation stops, often at its first step in the second functional, once it is predicted to gain under 4 meV more in the first or 8 meV in the second, and that gain is counted. One that runs out of steps may have up to 50 meV left. The size correction (after Kumagai and Oba) uses a static permittivity of 22 to 44 by axis.", "Only the nearest neighbours are listed, so longer bonds may be left out.", "A shallow level's depth isn't the hybrid's own, since the model takes its mass and permittivity from the study in r²SCAN.", "The remaining notes are on the crystal's structure and ground state.", "r²SCAN binds monovalent Cu in oxides too weakly against divalent Cu and the metal, by about 0.1 eV for each Cu atom in our test against measurement. So it makes Cu₂O unstable against CuO and Cu, though the real one is stable.", "The ground state's two gaps alone don't show whether spin–orbit coupling has inverted the bands.", "r²SCAN puts Cu's and Ag's filled d levels too high, so such a compound's gap is typically 0.6 to 1.1 eV too narrow, and can close.", "With spin–orbit coupling a gap in r²SCAN is usually too narrow, unless the bands are inverted, so it needn't be nearer the real one than the gap without."], "caution": "Some of these results are doubtful; see the notes after them.", "structure": {"cell": {"a": 3.924, "c": 8.579}, "sites": [["La", "1a", 0, 0, 0], ["Bi", "1b", 0.5, 0.5, 0.2965], ["Cu", "2c", 0.5, 0, 0.6567], ["O", "2c", 0.5, 0, 0.1614], ["S", "1a", 0, 0, 0.5071], ["S", "1b", 0.5, 0.5, 0.8286]], "relaxed_in": "r²SCAN", "starting_structure": "a calculated one from the Open Quantum Materials Database"}, "values": {"host_band_gap_eV": 1.42, "stable_charges": [1, 0], "further_charges_may_be_stable": true, "transition_levels": [{"charges": "+1/0", "above_valence_band_eV": 1.42, "below_conduction_band_eV": 0.0, "kind": "shallow donor"}]}, "ground_state": {"method": "r²SCAN", "program": "our DFT code", "energy_above_hull_meV_per_atom": 2, "magnetic_order": "none"}, "notes_on_the_results": {"notes": ["VASP then ran HSE06 on two of the defect's structures and on the perfect cell, with the atoms held. Those are the states that were stable in r²SCAN or might become so, and the hybrid hasn't tested any other charge. The valence-band top is the perfect cell's highest level, moved by r²SCAN's step from its k-point to the true top, and the gap of 1.4 eV is HSE06's by our DFT code. These values leave out spin–orbit coupling, which narrows the ground state's gap by 0.22 eV.", "As the Fermi level rises through the gap, the defect's charge goes from +1 to 0. (+1/0) is shallow: no deeper state of its electron was found, and a hydrogen-like model with a calculated band mass of 0.3 free-electron masses binds it by under 0.01 eV. No negative state was found to be stable in the gap.", "Counting from the valence-band top, the study from r²SCAN's energies, in the same gap, has (+1/0) shallow, under 0.01 eV from the conduction-band bottom by a hydrogen-like model.", "At a charge of +1, it has 2 La at 2.43 Å, 2 Bi at 2.53 Å and 4 O at 2.73 Å, where O had 2 Bi at 2.28 Å, 2 La at 2.40 Å and 4 O at 2.77 Å.", "In HSE06 some of the charge is in a band at a charge of 0, so that state is left out.", "At a charge of −1 the extra electrons spread widely from each of the search's usual starting structures that settled in PBEsol, whose conduction band lies too low. A DX centre isn't ruled out.", "These further numbers aren't settled. A state at a charge of 0 isn't counted, since some of the charge is in a band. If it is counted, then by HSE06's own states, at +1 and 0, (+1/0) lies 0.38 eV inside the conduction band. The energy of so spread an electron depends on the cell. At its one k-point, the perfect crystal's lowest empty level lies 0.61 eV above the conduction-band bottom, and the electron gains up to 0.12 eV by exchange with itself."], "on_the_method": {"known_error": "Twenty donors' levels were 0.13 eV from measured ones on average, but the eight deeper than 0.1 eV were 0.3 off and the worst 1.2."}}, "run_times": {"this_property": ["Our DFT code, r²SCAN single point, 2 runs (8 atoms): 11 s (64 k-points) and 16 s (294 k-points) on 4 vCPUs (Intel Xeon).", "Our DFT code, HSE06 single point (8 atoms, 128 k-points): 41 s on 16 vCPUs (Intel Xeon).", "Our DFT code, r²SCAN single point with band energies (8 atoms, 128 k-points, bands at 4 k-points): 11 s on 4 vCPUs (Intel Xeon).", "Our DFT code, r²SCAN DFPT Γ-point phonons, permittivity and Born charges with their ground state (8 atoms, 294 k-points, further k-points of its own for the field's response): 53 s on 16 vCPUs (AMD EPYC).", "pydefect, finite-size charge corrections, 11 runs: 2 to 4 s each on 4 vCPUs, summing to 28 s.", "Its runs, timed or not, include those on the perfect crystal, and the semilocal search for the defect's structures."]}}